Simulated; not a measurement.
{"material": "amorphous SiO₂/largely crystalline HfO₂ with an oxide layer of 50% Ca and 50% Na", "family": "dipole layers between amorphous silica and largely crystalline hafnia", "design": {"dopant": "Na", "codopant": "Ca", "share": 50}, "added_cations_1e14_per_cm2": {"Ca": 3.63, "Na": 3.63}, "method": "Learned potentials made this structure. NEP89 quenched the two films, and PET-MAD relaxed them, and then, with every mass set to 25 u, melted the middle of the stack at 5000 K, held it at 3200 K for 4.5 ps, cooled it to 1400 K in 9 ps and then to 100 K, and relaxed it. r²SCAN at 500 eV (PAW, Γ point, dipole correction) then relaxed it for up to 12 steps, towards 0.12 eV/Å. Atoms tagged 0 stayed where the potentials put them, and those tagged 2 moved as one body. The undoped stacks' and crystalline oxides' values were calculated beforehand in the DFT code, with the same PAW files. A threshold shift is the vacuum step of a blank, which is the same stack with a layer of HfO₂, less this stack's.", "check_against_measurements": "This method missed its check: for six elements, differences between mean shifts were 0.32 V off, where 0.25 was allowed and predicting no change gives 0.44. That supports a large change's direction, and not its size. The other quantities are unchecked. No measured shift was compared for Ca. No measured shift was compared for Na.", "limits": "There is no silicon channel, gate metal or fixed charge, and the layer was put at the interface by hand. The potentials have no explicit long-range electrostatics. PET-MAD's energies favour large dipoles more than r²SCAN's do, so it probably exaggerates differences between layers. The slab's free faces can set its gap. The melt's height is fixed by an assumed volume for each oxide, which the added thickness mostly repeats.", "note": "This is one small glass. Its step scatters from glass to glass by 0.6 to 1.2 V, depending on the layer, so only the mean of many is a prediction. A state's shares are as the DFT code divides it among the atoms, and another division would give other shares.", "zero_of_the_shifts": "The blank only adds HfO₂ to HfO₂, which should shift nothing, yet its vacuum step lies 0.26 ± 0.05 V from that of the stack with no layer, for an unknown cause. So the zero of these shifts is unsure by about that much, and those from the blank were mostly more negative than the measured ones.", "threshold_shift_of_all_cells_V": {"mean": -1.185, "standard_error": 0.087, "cells": 128, "mean_from_the_stack_with_no_layer": -0.92}, "r2SCAN": {"vacuum_step_hafnia_less_silica_eV": -0.919, "slab_gap_eV": 4.002, "highest_filled_state_shares": {"O": 0.94, "Si": 0.02, "Hf": 0.01, "Na": 0.02, "Ca": 0.01}, "lowest_empty_state_shares": {"O": 0.58, "Si": 0.36, "Hf": 0.0, "Na": 0.05, "Ca": 0.01}, "threshold_shift_V": -0.226, "largest_force_left_eV_per_angstrom": 0.114, "dopants": {"Ca": {"effective_coordination_number": 5.06, "oxygen_bond_angstrom": 2.343, "share_of_its_oxygens_on_Si": 0.44, "share_of_its_oxygens_on_Hf": 0.67}, "Na": {"effective_coordination_number": 4.41, "oxygen_bond_angstrom": 2.388, "share_of_its_oxygens_on_Si": 0.88, "share_of_its_oxygens_on_Hf": 0.24}}, "Si_O_Si_bridges": 42, "oxygens_on_one_Si": 12, "O_O_bonds": 0}, "structure_from_the_learned_potentials": {"cell_angstrom": [10.5, 10.5, 28.0], "elements": "O O O O O O O O O Si O O Si Si O Si Si Si O O O O O O O Si O O O O O Si O O O O O O O O O O Si Si Si O Si O O O Si O O O Si Si O O Si Si Si O Si O Si Si O O Si O Si Si O Hf O O Hf Hf Hf O O Hf Hf O O O O Hf O O O O Hf Hf Hf Hf Hf O O O O Hf Hf O O O Hf O Hf O O O Hf Hf O O Hf O O Hf O Hf O O O Hf Hf O O O O O O Hf O O O O O O O O O O Na Ca Ca O O O O O O Na Ca Na Ca Na", "tags": "01101110110101000101001000100111001000011100110111111101000100000100111121112212122111121122111111222112222212221121222222121221111122122212111111111111111111", "positions_angstrom": [[2.528, 2.356, 7.727], [2.42, 7.378, 11.12], [10.189, 0.287, 10.615], [9.384, 2.866, 5.454], [5.517, 1.782, 10.802], [0.687, 5.013, 15.105], [2.918, 0.844, 14.687], [5.701, 1.542, 8.112], [7.149, 2.66, 13.858], [2.177, 8.408, 9.736], [9.777, 0.232, 5.724], [5.715, 4.873, 13.039], [1.121, 2.605, 8.501], [1.629, 1.343, 13.868], [4.651, 5.591, 5.184], [5.046, 5.304, 8.338], [5.757, 1.38, 6.499], [9.828, 9.452, 9.727], [10.267, 6.33, 7.539], [1.58, 0.319, 17.271], [6.161, 8.542, 7.842], [0.676, 4.146, 8.344], [1.787, 0.77, 12.304], [8.3, 8.687, 6.172], [2.06, 7.514, 8.325], [2.782, 2.344, 6.108], [2.288, 5.633, 13.152], [6.246, 7.569, 5.399], [6.214, 5.723, 7.307], [8.361, 9.086, 10.22], [0.419, 8.311, 9.973], [9.033, 5.574, 11.4], [2.756, 3.814, 5.42], [6.211, 10.37, 6.025], [8.392, 4.556, 12.513], [10.495, 1.789, 7.659], [9.468, 9.701, 8.178], [2.093, 6.323, 6.015], [4.251, 1.66, 5.886], [3.845, 8.753, 9.344], [1.364, 2.15, 10.024], [6.021, 8.366, 10.645], [6.706, 8.83, 6.345], [8.045, 3.649, 6.04], [1.389, 6.72, 12.231], [7.172, 4.887, 15.157], [3.29, 5.213, 6.003], [5.561, 0.143, 13.679], [0.16, 0.918, 14.361], [5.006, 6.506, 9.371], [1.264, 0.7, 10.789], [5.444, 3.971, 9.191], [7.391, 9.536, 15.199], [8.043, 6.858, 11.533], [1.117, 7.121, 7.054], [7.085, 4.273, 13.588], [1.428, 1.684, 5.459], [7.371, 4.934, 5.212], [9.78, 4.975, 8.306], [1.985, 4.42, 14.29], [6.162, 5.963, 5.701], [6.855, 2.518, 6.064], [9.676, 9.382, 6.607], [8.59, 4.231, 7.48], [10.389, 1.69, 6.028], [5.281, 8.139, 9.196], [3.717, 4.89, 7.533], [0.492, 8.458, 6.362], [6.434, 9.324, 13.877], [9.114, 5.124, 9.809], [5.501, 2.405, 9.425], [7.499, 8.351, 11.312], [3.536, 9.279, 22.816], [3.548, 4.371, 17.334], [8.877, 3.311, 16.914], [7.05, 6.015, 19.003], [1.787, 2.878, 22.386], [1.788, 8.127, 22.383], [0.1, 4.45, 17.361], [7.039, 6.838, 22.752], [0.25, 8.232, 18.78], [3.536, 5.463, 21.285], [5.287, 8.126, 22.384], [1.753, 5.969, 17.122], [5.275, 3.286, 16.923], [5.212, 5.778, 17.105], [8.912, 5.788, 17.161], [0.041, 0.213, 21.285], [8.479, 8.72, 17.901], [0.936, 7.796, 13.351], [0.035, 4.028, 22.809], [5.286, 9.593, 20.996], [1.835, 1.762, 18.647], [5.273, 1.84, 18.593], [5.118, 7.06, 18.655], [10.37, 9.789, 17.499], [7.09, 4.585, 17.183], [3.405, 8.205, 18.549], [0.038, 6.839, 22.752], [3.538, 1.588, 22.758], [1.788, 4.342, 20.994], [7.024, 9.929, 17.155], [1.86, 7.064, 18.79], [8.789, 9.597, 20.992], [1.789, 1.616, 20.804], [8.79, 6.868, 20.798], [8.787, 2.876, 22.379], [0.038, 9.28, 22.81], [8.777, 1.96, 18.666], [7.034, 4.027, 22.805], [5.284, 1.614, 20.798], [7.038, 1.587, 22.749], [8.95, 7.001, 18.71], [1.412, 7.123, 15.255], [5.287, 6.865, 20.8], [8.848, 0.664, 17.028], [5.285, 2.877, 22.379], [8.786, 4.345, 20.991], [8.793, 1.617, 20.796], [0.037, 5.462, 21.284], [1.79, 6.864, 20.8], [7.037, 0.211, 21.283], [0.025, 3.002, 18.843], [3.537, 4.03, 22.811], [10.422, 0.494, 19.206], [7.036, 5.462, 21.284], [3.537, 0.212, 21.289], [5.756, 8.483, 17.487], [3.344, 4.472, 15.203], [3.518, 5.653, 19.118], [3.573, 3.0, 18.819], [3.164, 7.846, 15.402], [1.79, 9.591, 20.992], [8.788, 8.129, 22.38], [7.025, 0.509, 19.062], [3.537, 6.837, 22.755], [0.038, 1.588, 22.755], [5.285, 4.344, 20.989], [0.082, 5.656, 19.137], [7.038, 9.278, 22.809], [7.061, 3.116, 18.72], [3.594, 0.552, 19.117], [0.271, 8.495, 15.999], [5.582, 7.991, 13.669], [9.778, 9.314, 13.94], [8.926, 1.986, 15.088], [3.557, 9.737, 16.795], [7.614, 9.267, 12.652], [1.782, 3.264, 17.104], [2.107, 10.075, 10.023], [5.42, 0.698, 16.883], [1.706, 2.988, 13.65], [0.086, 5.904, 11.731], [7.016, 1.126, 12.177], [4.956, 1.969, 14.816], [4.855, 6.452, 11.73], [4.991, 6.23, 14.818], [3.545, 9.516, 13.3]]}, "structure_after_r2SCAN": {"cell_angstrom": [10.5, 10.5, 28.0], "elements": "O O O O O O O O O Si O O Si Si O Si Si Si O O O O O O O Si O O O O O Si O O O O O O O O O O Si Si Si O Si O O O Si O O O Si Si O O Si Si Si O Si O Si Si O O Si O Si Si O Hf O O Hf Hf Hf O O Hf Hf O O O O Hf O O O O Hf Hf Hf Hf Hf O O O O Hf Hf O O O Hf O Hf O O O Hf Hf O O Hf O O Hf O Hf O O O Hf Hf O O O O O O Hf O O O O O O O O O O Na Ca Ca O O O O O O Na Ca Na Ca Na", "tags": "01101110110101000101001000100111001000011100110111111101000100000100111121112212122111121122111111222112222212221121222222121221111122122212111111111111111111", "positions_angstrom": [[2.528, 2.356, 7.727], [2.491, 7.474, 11.039], [10.179, 0.26, 10.643], [9.384, 2.866, 5.454], [5.369, 1.772, 10.798], [0.814, 5.187, 14.928], [3.059, 0.989, 14.555], [5.701, 1.542, 8.112], [7.199, 2.818, 13.77], [2.201, 8.47, 9.677], [9.777, 0.232, 5.724], [5.794, 5.0, 12.881], [1.121, 2.605, 8.501], [1.753, 1.479, 13.77], [4.651, 5.591, 5.184], [5.046, 5.304, 8.338], [5.757, 1.38, 6.499], [9.824, 9.438, 9.721], [10.267, 6.33, 7.539], [1.75, 0.615, 17.076], [6.161, 8.542, 7.842], [0.676, 4.146, 8.344], [1.852, 0.807, 12.238], [8.3, 8.687, 6.172], [2.06, 7.514, 8.325], [2.782, 2.344, 6.108], [2.405, 5.741, 12.952], [6.246, 7.569, 5.399], [6.214, 5.723, 7.307], [8.351, 9.006, 10.112], [0.449, 8.333, 9.963], [9.096, 5.658, 11.349], [2.756, 3.814, 5.42], [6.211, 10.37, 6.025], [8.495, 4.602, 12.435], [10.495, 1.789, 7.659], [9.468, 9.701, 8.178], [2.093, 6.323, 6.015], [4.251, 1.66, 5.886], [3.861, 8.817, 9.279], [1.308, 2.178, 10.03], [6.022, 8.352, 10.637], [6.706, 8.83, 6.345], [8.045, 3.649, 6.04], [1.428, 6.799, 12.096], [7.288, 5.122, 14.975], [3.29, 5.213, 6.003], [5.662, 0.322, 13.578], [0.288, 1.098, 14.298], [4.973, 6.528, 9.342], [1.253, 0.714, 10.753], [5.428, 3.965, 9.186], [7.588, 9.783, 15.028], [8.137, 6.946, 11.608], [1.117, 7.121, 7.054], [7.156, 4.422, 13.466], [1.428, 1.684, 5.459], [7.371, 4.934, 5.212], [9.78, 4.975, 8.306], [2.116, 4.578, 14.133], [6.162, 5.963, 5.701], [6.855, 2.518, 6.064], [9.676, 9.382, 6.607], [8.59, 4.231, 7.48], [10.389, 1.69, 6.028], [5.282, 8.157, 9.186], [3.717, 4.89, 7.533], [0.492, 8.458, 6.362], [6.581, 9.537, 13.76], [9.084, 5.186, 9.774], [5.427, 2.398, 9.416], [7.507, 8.393, 11.294], [3.696, 9.632, 22.594], [3.696, 4.666, 17.159], [9.022, 3.623, 16.724], [7.207, 6.339, 18.779], [1.947, 3.231, 22.163], [1.948, 8.48, 22.161], [0.246, 4.747, 17.173], [7.199, 7.191, 22.53], [0.41, 8.563, 18.551], [3.696, 5.816, 21.063], [5.447, 8.479, 22.162], [1.908, 6.249, 16.908], [5.422, 3.588, 16.744], [5.35, 6.081, 16.898], [9.075, 6.112, 16.938], [0.201, 0.566, 21.063], [8.638, 9.055, 17.706], [0.916, 7.871, 13.182], [0.195, 4.381, 22.587], [5.446, 9.946, 20.774], [1.989, 2.064, 18.437], [5.421, 2.149, 18.38], [5.266, 7.378, 18.426], [10.526, 10.116, 17.263], [7.242, 4.89, 17.016], [3.548, 8.503, 18.251], [0.198, 7.192, 22.53], [3.698, 1.941, 22.536], [1.948, 4.695, 20.772], [7.178, 10.247, 16.956], [2.007, 7.387, 18.567], [8.949, 9.95, 20.77], [1.949, 1.969, 20.582], [8.95, 7.221, 20.576], [8.947, 3.229, 22.156], [0.198, 9.633, 22.588], [8.933, 2.274, 18.452], [7.194, 4.38, 22.583], [5.444, 1.967, 20.576], [7.198, 1.94, 22.527], [9.113, 7.333, 18.484], [1.534, 7.353, 15.079], [5.447, 7.218, 20.578], [8.997, 0.992, 16.802], [5.445, 3.23, 22.157], [8.946, 4.698, 20.768], [8.953, 1.97, 20.574], [0.197, 5.815, 21.061], [1.95, 7.217, 20.578], [7.197, 0.564, 21.061], [0.17, 3.33, 18.652], [3.697, 4.382, 22.589], [10.574, 0.823, 18.975], [7.196, 5.815, 21.061], [3.697, 0.564, 21.067], [5.926, 8.791, 17.274], [3.482, 4.675, 15.023], [3.665, 5.985, 18.908], [3.724, 3.322, 18.642], [3.282, 8.071, 15.092], [1.95, 9.944, 20.77], [8.948, 8.482, 22.158], [7.184, 0.838, 18.847], [3.697, 7.19, 22.533], [0.198, 1.94, 22.533], [5.445, 4.696, 20.767], [0.244, 5.991, 18.918], [7.198, 9.631, 22.587], [7.216, 3.444, 18.528], [3.755, 0.872, 18.905], [0.457, 8.772, 15.813], [5.783, 8.172, 13.553], [9.847, 9.507, 13.782], [9.099, 2.323, 14.885], [3.697, 10.028, 16.501], [7.705, 9.475, 12.495], [1.934, 3.549, 16.925], [2.083, 10.142, 9.902], [5.564, 0.996, 16.675], [1.855, 3.122, 13.514], [0.177, 5.918, 11.588], [7.075, 1.308, 12.052], [5.061, 2.203, 14.646], [4.677, 6.439, 11.624], [5.138, 6.421, 14.628], [3.717, 9.688, 13.097]]}, "run_times": ["melt and quench of 2 cells with the learned potential PET-MAD, 64 runs (158 atoms): 2,185 to 5,118 s each on 4 vCPUs (AMD EPYC, Intel Xeon).", "r²SCAN relaxation, 128 runs (158 atoms): 114 to 1,376 s each on 16 vCPUs (AMD EPYC, Intel Xeon).", "HSE06 single point, 4 runs (158 atoms): 381 to 628 s each on 16 vCPUs (AMD EPYC)."]}